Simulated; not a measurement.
{"material": "Ga", "structure_type": "space group Cmcm", "space_group": "Cmcm (63)", "method": "Plane-wave PAW DFT, on a perfect, fully ordered crystal. r²SCAN, PBEsol and RPBE each relaxed it at 0 K within its space group, and searched its primitive cell for a lower electronic or magnetic state. Each keeps its own lattice. The main method is r²SCAN, whose lattice and moments any further method takes, with no such search. Spin–orbit coupling is left out unless it's named. The linearised Boltzmann equation was solved with harmonic phonons and their couplings from density-functional perturbation theory. It leaves out thermal expansion, anharmonicity, defects, and scattering by other electrons or by spins. A mean resistivity is that of the mean conductivity. A mean free path is the Fermi surface's ρλ over the resistivity, unless it's weighted by the current.", "lab_check": "This method passed its lab check on elemental metals. At room temperature the main method differed from the measured phonon-limited resistivities of 7 nonmagnetic cubic metals by 8% on average (6 too low), and gave no value for one hexagonal one. In the one magnet, whose scattering by spins it leaves out, it was 55% too low. It differed from less certain values for Ru by 13% on average (all too low).", "conventional_cell_by_method": {"r²SCAN": {"a_A": 2.74, "b_A": 7.9347, "c_A": 3.3382}, "PBEsol": {"a_A": 2.7407, "b_A": 7.9408, "c_A": 3.3}, "RPBE": {"a_A": 2.846, "b_A": 8.2643, "c_A": 3.3895}}, "primitive_cell_in_r²SCAN": {"vectors_A": [[1.37, -3.9673, 0.0], [1.37, 3.9673, 0.0], [0.0, 0.0, 3.3382]], "fractional_sites": [["Ga", 0.8662, 0.1338, 0.25], ["Ga", 0.1338, 0.8662, 0.75]]}, "doubts": ["Some of these results are doubtful; see the notes after them."], "by_method": {"r²SCAN": {"resistivity_uohm_cm": {"295 K": {"along a": 12.0, "along b": 10.1, "along c": 7.83, "mean": 9.68}, "373 K": {"along a": 15.3, "along b": 12.8, "along c": 9.95, "mean": 12.3}, "673 K": {"along a": 27.7, "along b": 23.4, "along c": 18.1, "mean": 22.4}}, "at_295_K": {"mean_free_path_nm": {"along a": 6.93, "along b": 8.11, "along c": 7.22}, "current_weighted_mean_free_path_nm": {"along a": 7.44, "along b": 8.64, "along c": 8.07}}, "on_the_0_K_Fermi_surface": {"electron_phonon_coupling": 1.04, "transport_coupling": {"along a": 1.0, "along b": 0.903, "along c": 1.02}, "log_mean_phonon_meV": 8.42, "squared_plasma_energy_eV2": {"along a": 93.2, "along b": 102.0, "along c": 147.0}}}}, "no_result_at_295_K": {"PBEsol": "Its harmonic phonons have imaginary modes, of up to 0.43i meV, beside which the resistivity has no converged value. With any such modes left out, the bulk's mean came to 8.88 µΩ cm at 295 K, which may be far off.", "RPBE": "Its harmonic phonons have imaginary modes, of up to 1.3i meV, beside which the resistivity has no converged value. With any such modes left out, the bulk's mean came to 15.3 µΩ cm at 295 K, which may be far off."}, "no_result_at_373_K": {"PBEsol": "Its harmonic phonons have imaginary modes, of up to 0.42i meV, beside which the resistivity has no converged value. With any such modes left out, the bulk's mean came to 11.3 µΩ cm at 373 K, which may be far off.", "RPBE": "Its harmonic phonons have imaginary modes, of up to 1.3i meV, beside which the resistivity has no converged value. With any such modes left out, the bulk's mean came to 19.4 µΩ cm at 373 K, which may be far off."}, "no_result_at_673_K": {"PBEsol": "Its harmonic phonons have imaginary modes, of up to 0.38i meV, beside which the resistivity has no converged value. With any such modes left out, the bulk's mean came to 20.7 µΩ cm at 673 K, which may be far off.", "RPBE": "Its harmonic phonons have imaginary modes, of up to 1.3i meV, beside which the resistivity has no converged value. With any such modes left out, the bulk's mean came to 35.1 µΩ cm at 673 K, which may be far off."}, "mean_resistivity_at_295_K": {"over_copper's_in_the_same_functional": {"r²SCAN": 5.83}}, "convergence_in_r²SCAN_at_295_K": {"meshes": {"electrons": [25, 25, 16], "phonons": [5, 5, 4], "scattering": [24, 24, 16]}, "compared_with": {"electrons": [35, 35, 24], "phonons": [7, 7, 6], "scattering": [34, 34, 24]}, "largest_change_of_the_resistivity_along_an_axis_percent": 0.2}, "notes_on_the_results": {"doubts": ["In RPBE the program warned that its phonons hadn't converged with their meshes.", "Its lattice has imaginary harmonic phonons at 295 K in PBEsol and RPBE, of up to 1.3i meV. Whether the real crystal keeps this structure wasn't calculated."]}, "run_times": ["r²SCAN relaxation of the crystal, with a search for lower electronic states, in the DFT code (2 atoms): 153 s on 32 vCPUs (Intel Xeon).", "PBEsol relaxation of the crystal, with a search for lower electronic states, in the DFT code (2 atoms): 30 s on 32 vCPUs (AMD EPYC).", "RPBE relaxation of the crystal, with a search for lower electronic states, in the DFT code (2 atoms): 35 s on 32 vCPUs (AMD EPYC).", "r²SCAN phonons and phonon-limited resistivity, in the DFT code, 2 runs (2 atoms): 938 to 1,008 s each on 32 vCPUs (AMD EPYC 9755).", "PBEsol phonons and phonon-limited resistivity, in the DFT code, 2 runs (2 atoms): 347 to 822 s each on 32 vCPUs (AMD EPYC, AMD EPYC 9755).", "RPBE phonons and phonon-limited resistivity, in the DFT code, 2 runs (2 atoms): 361 to 416 s each on 32 vCPUs (Intel Xeon).", "r²SCAN phonons and phonon-limited resistivity, in the DFT code (2 atoms): 294 s on one H100."]}